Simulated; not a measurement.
{"formula": "Pd2PtAu3", "space_group": "P-1", "property": "electric field gradients and quadrupole couplings", "method": {"name": "r²SCAN", "program": "our DFT code", "known_error": "These runs use's own PAW data, which differ from the ground state's."}, "notes": ["The gradients are for atoms at rest. Vzz is the tensor's principal value of largest size. A coupling is the size of eQVzz/h, for the isotope's tabulated quadrupole moment Q (Stone, IAEA, INDC(NDS)-0833, 2021). A site's number counts its element's sites in the structure's order.", "Spin–orbit coupling is left out, which can move the gradients at and beside Pt and Au. In our tests it moved some heavy elements' by next to nothing, and Bi's in Bi₂Se₃ by over half.", "We haven't compared a gradient at Pt with measurement, so the known error doesn't cover it."], "caution": "Some of these results are doubtful; see the notes after them.", "structure": {"cell": {"a": 4.898, "b": 6.365, "c": 6.992, "alpha": 68.2, "beta": 90.06, "gamma": 75.27}, "sites": [["Pd", "2i", 0.1212, 0.3781, 0.3726], ["Pd", "2i", 0.3721, 0.1335, 0.1236], ["Pt", "2i", 0.2077, 0.617, 0.9608], ["Au", "2i", 0.0459, 0.1209, 0.7941], ["Au", "2i", 0.2939, 0.8743, 0.5436], ["Au", "2i", 0.4605, 0.3711, 0.7111]], "relaxed_in": "r²SCAN", "starting_structure": "a calculated one from the Alexandria database"}, "values": {"sites": {"Pd1": {"Vzz_1e21_V_per_m2": null}, "Pd2": {"Vzz_1e21_V_per_m2": -1.9, "asymmetry": 0.81, "isotope": "105Pd", "quadrupole_coupling_size_MHz": 30.2, "highest_NQR_line_MHz": 8.26}, "Pt": {"Vzz_1e21_V_per_m2": -5.32, "asymmetry": 0.83}, "Au1": {"Vzz_1e21_V_per_m2": -1.67, "asymmetry": 0.4, "Vzz_axis": "at 74° to its shortest bond (to Au)", "isotope": "197Au", "quadrupole_coupling_size_MHz": 22.1, "highest_NQR_line_MHz": 11.3}, "Au2": {"Vzz_1e21_V_per_m2": 1.66, "asymmetry": 0.58, "Vzz_axis": "at 69° to its shortest bond (to Au)", "isotope": "197Au", "quadrupole_coupling_size_MHz": 21.9, "highest_NQR_line_MHz": 11.6}, "Au3": {"Vzz_1e21_V_per_m2": 1.69, "asymmetry": 0.63, "Vzz_axis": "at 45° to its shortest bond (to Pd)", "isotope": "197Au", "quadrupole_coupling_size_MHz": 22.4, "highest_NQR_line_MHz": 11.9}}}, "ground_state": {"method": "r²SCAN", "program": "our DFT code", "energy_above_hull_meV_per_atom": 32, "magnetic_order": "none"}, "notes_on_the_results": {"notes": ["In 10²¹ V/m², Vzz comes out as −0.74 (asymmetry 0.94) at Pd1. That isn't given as a value, since it changes much with the k-points.", "At Au1, a coarser mesh of k-points changes the gradient by 11%.", "At Au2, a coarser mesh of k-points changes the gradient by 10%.", "At Au3, a coarser mesh of k-points changes the gradient by 22%.", "By Löwdin's projections in our DFT code, Au1's d orbitals hold 9.73 electrons, and dxy + dx²−y² − (dxz + dyz)/2 − dz² is +0.01, with z along the axis of Vzz; Au2's d orbitals hold 9.75 electrons, and dxy + dx²−y² − (dxz + dyz)/2 − dz² is 0.00, with z along the axis of Vzz; Au3's d orbitals hold 9.73 electrons, and dxy + dx²−y² − (dxz + dyz)/2 − dz² is −0.01, with z along the axis of Vzz. These counts move charge from anions to cations, so they compare only between sites with like neighbours, and to about 0.03 electron. A positive imbalance makes Vzz more positive, but uneven p orbitals, which aren't counted, often outweigh it.", "The gradient at Pd2 and Pt is what is left of large parts that cancel. In our repeats of gradients over 0.3 × 10²¹ V/m² that passed our other checks, our DFT code's and VASP's sizes differed by over a quarter at 3 of 36 sites of Pd.", "The gradient at Au1, Au2 and Au3 is less sure than the known error says. Those of linear gold(I) were 11 to 38% too small, and those of square-planar gold(III) up to 1.9 mm/s off, most of all where the measured one is near zero.", "At Pd2 and Pt, a coarser mesh of k-points may change the gradient by up to a quarter, or by 0.04 × 10²¹ V/m² where it is small.", "Where the asymmetry is near 1, Vzz's sign and axis say little."]}, "run_times": {"this_property": ["Our DFT code, r²SCAN single point with electric field gradients (12 atoms, 1,053 k-points): 1.9 min on 16 vCPUs (Intel Xeon).", "Our DFT code, r²SCAN single point with electric field gradients on a coarser k-mesh as a check (12 atoms, 480 k-points): 48 s on 16 vCPUs (Intel Xeon).", "Our DFT code, r²SCAN single point (12 atoms, 480 k-points): 61 s on 16 vCPUs (Intel Xeon).", "Together these used 59 vCPU-minutes."]}}